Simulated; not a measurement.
{"reaction": "Ru(triaz)3 → Ru(triaz)2 + triaz", "what": "Loss of triaz from tris(1,3-diisopropyltriazenido)ruthenium as a radical, in the gas", "ligands": {"triaz": "1,3-diisopropyltriazenido"}, "about": "Each species is calculated as one uncharged molecule in vacuum, in its lowest form found, whatever its form in a real solid, liquid or vapour. Molecules are chosen to fill series, and some have never been made.", "series": ["Loss of triaz from M(triaz)3 as a radical, in the gas", "Loss of X from RuX3 as a radical, in the gas"], "method": {"program": "The DFT code, in Gaussian basis sets, with all electrons and scalar relativity (X2C).", "structures": "Shapes, conformers and spins were searched with the learned potential OrbMol-v2. The lowest few of each spin were then relaxed in PBE0-D3(BJ), which also gave the harmonic vibrations. That used x2c-TZVPPall on C and H, and the energies' basis on other atoms.", "energies": "Single points on those structures, each with a search for lower electronic states, in x2c-TZVPPall (quadruple zeta from K on) with added diffuse functions, and with no counterpoise correction. Open shells are unrestricted, and so is a singlet where that lowers it. Each species has the spin that is lowest in ωB97M-V, which is the main method. ωB97M(2) is a double hybrid. Its second-order term can fail badly for a partly filled d shell, above all in the first row.", "thermal_terms": "An ideal gas at 1 bar, of rigid rotors with PBE0-D3(BJ)'s unscaled harmonic vibrations. The entropy of modes under about 100 cm⁻¹ is damped by Grimme's formula. Only one conformer counts, so entropies and free energies of floppy molecules are rough. All the methods share these terms, and the spin–orbit shift.", "charges_and_bond_orders": "Intrinsic charges and spin populations come from the DFT code's own form of intrinsic atomic orbitals, and bond orders are Wiberg–Mayer indices in similar orbitals.", "spin_orbit_coupling": "Its shift is that of self-consistent two-component PBE0, in a triple-zeta basis with spin–orbit core potentials on heavy atoms. A light degenerate radical has its first-order lowering instead, and a free F, Cl or Br atom has its hydride's shift plus that lowering (an atom's from the DFT code's built-in PBE atom)."}, "check_against_measurements": "This reaction counts as unchecked, as the check had too few cases like it. On 30 measured transition metals' bond enthalpies (nearly all to F, Cl or methyl, and none of them to Zr or Hf), ωB97M-V is off by a mean of 18 kJ/mol (4.8%), and passes the marks that were set beforehand.", "check_of_the_search": "Of 139 random reactions that were searched again, with 2.5 times the effort and other random starts, 0 of 263 species and 2 of 32 saddles came out over 4 kJ/mol lower. The largest fall in a barrier was 41 kJ/mol (13%). The reaction enthalpies moved by a mean of 0.1 kJ/mol (0.04%). That leaves out 1 whose repeat hadn't ended.", "products_less_reactants": {"enthalpy_at_298_K_kJ_per_mol": {"ωB97M-V": 309.6, "PBE0-D3(BJ)": 283.8, "r²SCAN-D4": 303.8, "ωB97M(2)": 339.8}, "agreement": "The 4 values agree on its sign. They span 56 kJ/mol, or 18% of ωB97M-V's.", "its_parts_kJ_per_mol": {"ωB97M-V electronic energy": 321.7, "spin–orbit shift": -0.6, "PBE0-D3(BJ) zero-point energy": -14.7, "heating to 298 K": 3.2}, "PBE0-D3(BJ)_entropy_at_298_K_J_per_mol_K": 255, "ωB97M-V_Gibbs_energy_at_1_bar_kJ_per_mol": {"298 K": 233, "500 K": 181, "700 K": 129}, "D3(BJ)_dispersion's_part_of_PBE0's_value_kJ_per_mol": 61.2}, "the_broken_bond_in_PBE0-D3(BJ)": {"ligand": "triaz", "binds": "by 2 of its 2 possible donor atoms", "distances_Å": {"Ru–N": [2.051, 2.052]}, "sum_of_those_bonds'_orders": 1.06, "ligand's_intrinsic_charge_e": -0.32, "ligand's_Bader_charge_e": -0.47, "electronic_energy_to_part_the_unrelaxed_fragments_kJ_per_mol": 465, "their_relaxation_afterwards_kJ_per_mol": {"the rest": -125, "the ligand": -44}}, "ceilings_on_the_rate": {"method": "A rough ceiling, as no path was searched: the equilibrium constant, times the rate at which the two products would rejoin if every collision of hard spheres 5 Å across did so, and at most kT/h. A barrier to rejoining, a change of spin or the need to line up makes the real rate lower, perhaps by powers of ten. It's the forward rate alone, in the high-pressure limit, so a small molecule at a reactor's pressure can be far slower, and a surface far faster. The rates aren't checked against measurements, and an error of 10 kJ/mol changes one 8-fold at 300 °C. The methods share their entropies, whose error can be tenfold too, and isn't in the spread.", "200 °C": {"log10_of_the_rate_per_s": {"ωB97M-V": -11.2, "PBE0-D3(BJ)": -8.3, "r²SCAN-D4": -10.5, "ωB97M(2)": -14.5}, "spread_across_methods_in_powers_of_ten": 6.2, "in_ωB97M-V": {"set_by": "the products' parting", "ΔH_kJ_per_mol": 308, "log10_of_the_prefactor_of_exp(−ΔH/RT)_per_s": 22.9}}, "300 °C": {"log10_of_the_rate_per_s": {"ωB97M-V": -5.2, "PBE0-D3(BJ)": -2.9, "r²SCAN-D4": -4.7, "ωB97M(2)": -8.0}, "spread_across_methods_in_powers_of_ten": 5.1, "in_ωB97M-V": {"set_by": "the products' parting", "ΔH_kJ_per_mol": 307, "log10_of_the_prefactor_of_exp(−ΔH/RT)_per_s": 22.8}}, "400 °C": {"log10_of_the_rate_per_s": {"ωB97M-V": -1.0, "PBE0-D3(BJ)": 1.0, "r²SCAN-D4": -0.6, "ωB97M(2)": -3.4}, "spread_across_methods_in_powers_of_ten": 4.3, "in_ωB97M-V": {"set_by": "the products' parting", "ΔH_kJ_per_mol": 306, "log10_of_the_prefactor_of_exp(−ΔH/RT)_per_s": 22.7}}}, "species": [{"species": "Ru(triaz)3", "name": "tris(1,3-diisopropyltriazenido)ruthenium", "formula": "C18H42N9Ru", "spin": "doublet", "⟨S²⟩_in_ωB97M-V": 0.754, "spins_tried": ["doublet", "quartet", "sextet"], "starts_relaxed": {"by the learned potential": 110, "by DFT, until clearly higher": 7}, "in_PBE0-D3(BJ)": {"bonds_to_the_centre": [{"ligand": "triaz", "count": 3, "binds": "by 2 of its 2 possible donor atoms", "distances_Å": {"Ru–N": [2.051, 2.052]}, "sum_of_those_bonds'_orders": 1.06, "ligand's_intrinsic_charge_e": -0.32}], "angles_degrees": {"N–Ru–N": [60, 89, 106, 107, 162]}, "centre's_charge_e": {"intrinsic": 0.94, "Bader": 1.43}, "centre's_intrinsic_spin_population": 0.84, "dipole_moment_D": 0.46, "highest_filled_level_eV": -5.63, "orbital_gap_eV": 3.33, "zero_point_energy_kJ_per_mol": 1620.3, "entropy_at_298_K_J_per_mol_K": 857, "strongest_harmonic_infrared_bands_[cm⁻¹,km/mol]": [[1331, 486], [1385, 247], [1396, 323], [3048, 158], [3131, 342]], "atoms_Å": "Ru 0.000 0.000 0.000; C -3.547 0.796 -0.182; C -2.664 2.024 -0.146; C -3.074 2.982 0.962; N -1.283 1.600 0.004; N -0.385 2.529 0.023; N 0.746 1.911 0.053; C 1.938 2.725 0.127; C 2.740 2.382 1.371; C 2.770 2.556 -1.135; H -3.272 0.134 -1.002; H -3.452 0.235 0.750; H -4.592 1.086 -0.302; H -2.755 2.549 -1.106; H -4.088 3.346 0.787; H -2.401 3.838 1.002; H -3.050 2.478 1.930; H 1.592 3.762 0.192; H 3.038 1.331 1.357; H 2.153 2.557 2.272; H 3.642 2.994 1.422; H 2.200 2.850 -2.017; H 3.671 3.171 -1.086; H 3.075 1.515 -1.251; C -1.008 1.516 -3.427; C -0.412 0.122 -3.319; C 1.030 0.096 -3.800; N -0.496 -0.360 -1.959; N -1.151 -1.452 -1.763; N -1.124 -1.645 -0.487; C -1.699 -2.886 0.004; C -1.538 -2.933 1.507; C -3.156 -3.025 -0.413; H -2.058 1.513 -3.132; H -0.474 2.213 -2.779; H -0.940 1.880 -4.454; H -1.004 -0.574 -3.923; H 1.433 -0.917 -3.763; H 1.651 0.738 -3.171; H 1.099 0.458 -4.827; H -1.135 -3.718 -0.435; H -1.955 -3.860 1.903; H -0.489 -2.870 1.795; H -2.063 -2.095 1.970; H -3.761 -2.244 0.053; H -3.544 -3.996 -0.099; H -3.259 -2.943 -1.494; C 1.883 -3.278 -0.878; C 2.566 -2.144 -0.131; C 3.537 -1.393 -1.027; N 1.584 -1.235 0.418; N 1.591 -1.066 1.695; N 0.610 -0.263 1.940; C 0.460 0.192 3.312; C -0.715 1.143 3.380; C 0.295 -0.979 4.269; H 1.231 -3.844 -0.213; H 2.626 -3.960 -1.296; H 1.277 -2.885 -1.697; H 3.112 -2.552 0.727; H 4.282 -2.074 -1.443; H 3.003 -0.926 -1.857; H 4.056 -0.613 -0.469; H 1.370 0.739 3.590; H -0.571 1.998 2.720; H -1.632 0.634 3.075; H -0.848 1.507 4.400; H 1.127 -1.676 4.175; H 0.258 -0.619 5.299; H -0.632 -1.515 4.058"}}, {"species": "Ru(triaz)2", "name": "bis(1,3-diisopropyltriazenido)ruthenium", "formula": "C12H28N6Ru", "spin": "triplet", "⟨S²⟩_in_ωB97M-V": 2.007, "spins_tried": ["singlet", "triplet", "quintet"], "electronic_energies_of_other_low_spins_over_this_one_kJ_per_mol": {"broken-symmetry singlet (a mixture of spins, with ⟨S²⟩ = 0.79 in ωB97M-V)": {"ωB97M-V": 29.5, "PBE0-D3(BJ)": 30.7, "r²SCAN-D4": 14.0, "ωB97M(2)": 19.2}}, "starts_relaxed": {"by the learned potential": 134, "by DFT, until clearly higher": 7}, "in_PBE0-D3(BJ)": {"bonds_to_the_centre": [{"ligand": "triaz", "count": 2, "binds": "by 2 of its 2 possible donor atoms", "distances_Å": {"Ru–N": [2.049, 2.05]}, "sum_of_those_bonds'_orders": 1.09, "ligand's_intrinsic_charge_e": -0.36}], "angles_degrees": {"N–Ru–N": [60, 120, 179]}, "centre's_charge_e": {"intrinsic": 0.72, "Bader": 1.08}, "centre's_intrinsic_spin_population": 1.89, "dipole_moment_D": 0.0, "highest_filled_level_eV": -5.52, "orbital_gap_eV": 3.31, "zero_point_energy_kJ_per_mol": 1076.4, "entropy_at_298_K_J_per_mol_K": 673, "strongest_harmonic_infrared_bands_[cm⁻¹,km/mol]": [[1202, 158], [1382, 917], [3046, 138], [3055, 79], [3133, 347]], "atoms_Å": "Ru 0.000 0.000 0.000; C -2.230 0.257 -3.262; C -1.896 -1.051 -2.560; C -3.076 -1.586 -1.768; N -0.750 -0.878 -1.693; N 0.361 -1.386 -2.119; N 1.250 -1.044 -1.244; C 2.580 -1.573 -1.456; C 2.868 -2.691 -0.464; C 3.607 -0.459 -1.365; H -2.460 1.035 -2.531; H -3.096 0.136 -3.916; H -1.386 0.596 -3.864; H -1.600 -1.791 -3.312; H -3.369 -0.875 -0.993; H -2.824 -2.531 -1.285; H -3.936 -1.747 -2.420; H 2.586 -1.989 -2.469; H 2.798 -2.321 0.561; H 2.148 -3.502 -0.581; H 3.872 -3.094 -0.614; H 3.394 0.326 -2.092; H 4.610 -0.844 -1.553; H 3.599 -0.012 -0.370; C 2.763 2.272 1.699; C 1.935 1.236 2.446; C 2.739 -0.014 2.756; N 0.753 0.893 1.684; N -0.361 1.386 2.119; N -1.253 1.028 1.254; C -2.619 1.390 1.568; C -3.398 0.165 2.024; C -3.270 2.062 0.374; H 3.659 2.534 2.265; H 2.181 3.179 1.531; H 3.074 1.884 0.726; H 1.577 1.677 3.382; H 3.082 -0.486 1.834; H 3.617 0.232 3.355; H 2.135 -0.738 3.304; H -2.562 2.103 2.398; H -3.410 -0.595 1.240; H -4.432 0.429 2.260; H -2.941 -0.272 2.913; H -2.706 2.946 0.070; H -4.290 2.366 0.612; H -3.311 1.377 -0.475"}}, {"species": "triaz", "name": "the neutral radical of the 1,3-diisopropyltriazenido ligand", "formula": "C6H14N3", "smiles": "CC(C)[N]N=NC(C)C", "spin": "doublet", "⟨S²⟩_in_ωB97M-V": 0.764}], "run_times": ["search over shapes, conformers and spins, with the learned potential OrbMol-v2, 3 runs (23 to 70 atoms): 96 to 4,267 s each on 4 vCPUs (AMD EPYC).", "PBE0-D3(BJ) relaxations and vibrations, in the DFT code (70 atoms): 475 s on one H200.", "single points in four functionals, with PBE0's charges and bond orders, in the DFT code (70 atoms): 81 s on one H200.", "PBE0-D3(BJ) relaxations and vibrations, in the DFT code (47 atoms): 5,892 s on 32 vCPUs (Intel Xeon).", "single points in four functionals, with PBE0's charges and bond orders, in the DFT code, 2 runs (47 atoms): 606 to 882 s each on 32 vCPUs (AMD EPYC).", "PBE0-D3(BJ) relaxations and vibrations, in the DFT code (23 atoms): 204 s on 8 vCPUs (AMD EPYC).", "single points in four functionals, with PBE0's charges and bond orders, in the DFT code (23 atoms): 75 s on 8 vCPUs (AMD EPYC).", "PBE0 single points without and with spin–orbit coupling, in the DFT code (70 atoms): 625 s on 32 vCPUs (AMD EPYC).", "PBE0 single points without and with spin–orbit coupling, in the DFT code (47 atoms): 495 s on 16 vCPUs (AMD EPYC).", "PBE0 single points without and with spin–orbit coupling, in the DFT code (23 atoms): 44 s on 8 vCPUs (AMD EPYC).", "PBE0-D3(BJ) single points of the two unrelaxed fragments, in the DFT code (47 atoms): 60 s on 32 vCPUs (AMD EPYC)."]}